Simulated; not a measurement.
{"material": "amorphous Hf₉₅Y₅ oxide", "family": "amorphous high-κ oxides", "design": {"base": "Hf", "second": "Y", "second_percent": 5, "third": null, "third_percent": 0, "fourth": null, "fourth_percent": 0, "nitrogen": 0}, "nominal_atomic_percent": {"Hf": 31.93, "O": 66.39, "Y": 1.68}, "method": "One cell of this glass, which learned potentials quenched from the melt and DFT then relaxed. One cell's values scatter about the glass's. Springs kept the hot anions from pairing. So fast a quench leaves more disorder than a real glass has, and the composition may really crystallise or unmix. VASP then calculated the cells in r²SCAN+rVV10 at one k-point, without spin. A cell counts as relaxed if no force is over 0.15 eV/Å. A learned potential proposes how the ions follow a strain or a field, and directions in which it slides are pinned. That can leave one cell's modulus a fifth too high. The moduli are Voigt's averages, an upper bound. Neighbours are counted within 1.32 times the cation's usual distance to its three nearest anions, and their means are over the cations. The mean bond length averages each kind of bond's median. The formation energy is from the elements' crystals and molecules, whose runs had their own cutoff and k-meshes, with no correction. The electrons' responses are plain r²SCAN's. The spectrum is of independent electrons on a finer mesh, with the empty bands raised by HSE06's shift. Tauc's line is fitted where α is 30,000 to 200,000 per cm, and no gap is given where it ends well below the cells' lowest transitions. The index is at 633 nm, from ε∞ in a finite field, with that spectrum's dispersion.", "check_against_measurements": {"summary": "Against measurements on dense films and bulk glasses of oxides and oxynitrides, this method's mean error, and its root-mean-square error in a change, were: density 1% low and 5% (45 cases); Young's modulus 18% low and 21% (29 cases); index 1% high and 3% (34 cases); dielectric constant κ 3% low and 37% (76 cases); Tauc gap 13% low and 23% (31 cases, and 1 with no value). Over amorphous materials of all sorts, they were 1% high and 2% for 50 bond lengths, and 1% high and 13% for 53 coordination numbers. No formation energy or thermal conductivity was compared.", "properties": {"density": {"bar": "met", "least_change_taken_as_resolved": "12%"}, "Young's modulus": {"bar": "missed, with an error in a change of 21% (23% among films), against a bar of 11% and 64% for predicting no change", "least_change_taken_as_resolved": "26%"}, "refractive index": {"bar": "missed, with an error in a change of 4.1% among films, against a bar of 3.5% and 19% for predicting no change", "least_change_taken_as_resolved": "7%"}, "dielectric constant κ": {"bar": "missed, with an error in a change of 37% (45% among films), against a bar of 15% and 90% for predicting no change", "least_change_taken_as_resolved": "57%"}, "Tauc gap": {"bar": "missed, with an error in a change of 23%, against a bar of 9% and 39% for predicting no change", "least_change_taken_as_resolved": "26%"}, "mean bond length": {"bar": "missed, with an error in a change of 2.7% among films, against a bar of 2% and 22% for predicting no change", "least_change_taken_as_resolved": "4%"}, "mean coordination number": {"bar": "missed, with an error in a change of 13% (15% among films), against a bar of 10% and 69% for predicting no change", "least_change_taken_as_resolved": "17%"}}}, "atoms_in_the_cell": {"Hf": 32, "O": 67, "Y": 2}, "density_g_per_cm3": 9.221, "youngs_modulus_gpa": 115.704, "mean_coordination": 6.382, "mean_bond_length_angstrom": 2.112, "formation_energy_ev_per_atom": -3.722, "static_dielectric_constant": 18.802, "refractive_index": 2.084, "tauc_gap_ev": 5.434, "bulk_modulus_gpa": 123.975, "shear_modulus_gpa": 43.03, "electronic_dielectric_constant": 4.219, "hse06_gap_between_levels_at_gamma_ev": 5.128, "failures": [], "structure_from_the_learned_potential": {"cubic_cell_side_angstrom": 10.818, "positions_angstrom": {"Hf": [[8.03, 8.438, 9.993], [1.19, 3.984, 7.448], [5.468, 0.33, 6.357], [4.739, 5.722, 5.939], [2.253, 2.18, 1.791], [10.629, 6.073, 5.673], [8.223, 0.528, 8.613], [4.561, 5.159, 1.647], [9.783, 5.392, 9.42], [9.309, 6.204, 2.135], [0.098, 9.383, 8.003], [2.474, 6.561, 8.755], [10.644, 3.232, 3.882], [6.858, 3.006, 10.229], [8.992, 1.064, 1.234], [8.189, 9.035, 2.771], [4.489, 8.69, 0.861], [4.115, 2.849, 7.866], [5.843, 0.62, 2.326], [4.372, 2.647, 4.431], [5.199, 8.717, 8.324], [5.267, 8.631, 4.069], [3.801, 0.57, 9.943], [5.717, 5.939, 9.358], [0.277, 1.558, 9.657], [10.817, 9.002, 4.628], [2.339, 7.604, 2.997], [1.287, 5.182, 1.003], [0.994, 9.888, 1.059], [8.408, 1.136, 4.615], [7.314, 4.071, 3.795], [1.683, 1.021, 5.504]], "O": [[1.332, 5.974, 7.089], [9.545, 5.276, 7.264], [1.978, 2.298, 3.866], [8.972, 1.936, 10.179], [9.941, 5.026, 0.596], [5.362, 9.02, 6.267], [7.142, 8.013, 4.317], [5.01, 7.031, 1.936], [5.163, 4.311, 3.366], [8.126, 10.39, 10.498], [2.549, 0.342, 0.895], [9.017, 2.492, 2.843], [1.63, 8.271, 8.414], [10.041, 7.975, 6.367], [9.633, 5.114, 3.97], [8.511, 3.083, 5.319], [9.617, 7.328, 9.538], [1.058, 5.69, 9.871], [6.2, 9.291, 2.191], [10.213, 0.708, 8.019], [2.748, 5.738, 2.374], [0.536, 6.76, 1.96], [7.579, 0.409, 6.365], [5.776, 4.606, 0.079], [9.838, 10.035, 1.729], [0.572, 4.114, 5.53], [6.632, 5.182, 5.425], [0.463, 10.212, 9.905], [5.064, 10.742, 0.583], [5.394, 2.386, 6.276], [6.915, 7.414, 8.143], [4.337, 6.849, 7.71], [2.917, 4.396, 8.37], [6.455, 2.185, 3.88], [2.234, 1.822, 9.576], [9.012, 9.929, 4.678], [10.753, 3.459, 8.89], [10.524, 1.354, 4.772], [0.261, 1.374, 0.94], [6.379, 10.294, 8.335], [3.843, 9.338, 9.655], [3.918, 6.344, 10.268], [6.963, 1.898, 1.054], [7.257, 2.285, 8.357], [3.757, 9.117, 2.85], [0.727, 3.635, 2.154], [2.983, 3.782, 0.881], [1.15, 7.274, 4.643], [4.974, 2.306, 9.69], [4.088, 0.663, 7.874], [3.652, 4.137, 5.689], [2.359, 8.355, 0.955], [2.099, 2.257, 6.958], [7.782, 4.801, 9.38], [8.852, 9.373, 8.223], [1.214, 9.517, 3.149], [4.163, 1.809, 2.539], [8.348, 7.754, 1.136], [5.747, 10.623, 4.336], [9.584, 7.734, 3.536], [0.949, 10.064, 6.193], [4.035, 7.06, 4.649], [5.998, 7.978, 10.262], [7.574, 5.178, 2.24], [5.517, 4.546, 7.877], [3.63, 0.804, 5.22], [7.854, 0.268, 2.792]], "Y": [[7.657, 4.054, 7.109], [7.85, 8.704, 6.326]]}}, "structure_relaxed_by_dft": {"cubic_cell_side_angstrom": 10.782, "positions_angstrom": {"Hf": [[8.013, 8.412, 9.955], [1.171, 3.988, 7.409], [5.452, 0.328, 6.343], [4.722, 5.698, 5.939], [2.236, 2.166, 1.777], [10.609, 6.068, 5.622], [8.191, 0.536, 8.572], [4.518, 5.149, 1.628], [9.755, 5.382, 9.381], [9.286, 6.184, 2.131], [0.08, 9.33, 7.977], [2.475, 6.543, 8.729], [10.602, 3.198, 3.877], [6.834, 2.994, 10.203], [8.96, 1.051, 1.229], [8.157, 8.994, 2.76], [4.471, 8.677, 0.858], [4.082, 2.843, 7.839], [5.814, 0.616, 2.324], [4.369, 2.648, 4.414], [5.186, 8.684, 8.3], [5.243, 8.596, 4.051], [3.792, 0.564, 9.902], [5.716, 5.911, 9.337], [0.273, 1.553, 9.625], [0.008, 8.991, 4.608], [2.374, 7.569, 2.996], [1.279, 5.167, 1.002], [0.994, 9.835, 1.053], [8.353, 1.118, 4.601], [7.305, 4.058, 3.755], [1.691, 0.997, 5.479]], "O": [[1.356, 5.974, 7.039], [9.555, 5.244, 7.238], [1.944, 2.263, 3.845], [8.94, 1.932, 10.143], [9.912, 5.012, 0.589], [5.352, 8.98, 6.251], [7.112, 7.951, 4.293], [4.903, 7.037, 2.016], [5.15, 4.295, 3.336], [8.103, 10.357, 10.474], [2.541, 0.33, 0.872], [8.962, 2.488, 2.835], [1.637, 8.253, 8.378], [10.007, 7.949, 6.352], [9.579, 5.084, 3.948], [8.497, 3.065, 5.298], [9.627, 7.338, 9.468], [1.049, 5.68, 9.827], [6.18, 9.251, 2.174], [10.183, 0.705, 7.982], [2.714, 5.679, 2.41], [0.543, 6.759, 1.949], [7.565, 0.409, 6.376], [5.759, 4.582, 0.092], [9.805, 9.986, 1.73], [0.586, 4.12, 5.484], [6.604, 5.166, 5.4], [0.444, 10.17, 9.873], [5.05, 10.709, 0.576], [5.385, 2.378, 6.256], [6.905, 7.394, 8.121], [4.329, 6.826, 7.706], [2.901, 4.394, 8.336], [6.436, 2.177, 3.862], [2.233, 1.83, 9.527], [8.963, 9.884, 4.657], [10.714, 3.456, 8.879], [10.477, 1.319, 4.757], [0.265, 1.357, 0.943], [6.33, 10.287, 8.34], [3.828, 9.293, 9.635], [3.906, 6.298, 10.28], [6.932, 1.886, 1.057], [7.23, 2.297, 8.324], [3.744, 9.16, 2.853], [0.712, 3.615, 2.136], [2.974, 3.772, 0.87], [1.16, 7.27, 4.622], [4.961, 2.295, 9.653], [4.051, 0.661, 7.836], [3.633, 4.12, 5.67], [2.365, 8.311, 0.959], [2.081, 2.257, 6.922], [7.744, 4.818, 9.351], [8.793, 9.352, 8.192], [1.221, 9.508, 3.138], [4.14, 1.8, 2.531], [8.333, 7.723, 1.123], [5.791, 10.583, 4.338], [9.557, 7.692, 3.547], [0.954, 10.016, 6.183], [4.006, 7.047, 4.655], [5.977, 7.933, 10.238], [7.54, 5.171, 2.198], [5.488, 4.538, 7.834], [3.64, 0.797, 5.192], [7.825, 0.257, 2.773]], "Y": [[7.636, 4.043, 7.068], [7.826, 8.653, 6.289]]}}, "run_times": ["melt and quench on the learned potential PET-MAD-S 1.6 (with VASP's single points, to correct its pressure), 5 runs (101 atoms): 8,477 to 12,310 s each on 4 vCPUs (AMD EPYC).", "r²SCAN+rVV10 relaxation in VASP, 6 runs (99 to 101 atoms): 269 to 2,681 s each on 16 vCPUs (AMD EPYC, Intel Xeon).", "r²SCAN response to a field in VASP, 4 runs (101 atoms): 1,623 to 1,997 s each on 16 vCPUs (AMD EPYC).", "r²SCAN+rVV10 force constants in VASP, 4 runs (101 atoms): 537 to 1,081 s each on 16 vCPUs (AMD EPYC, Intel Xeon).", "r²SCAN+rVV10 elastic constants in VASP, 6 runs (99 to 101 atoms): 896 to 1,448 s each on 16 vCPUs (AMD EPYC, Intel Xeon).", "HSE06 levels in VASP, 4 runs (101 atoms): 305 to 379 s each on 16 vCPUs (AMD EPYC).", "r²SCAN optical spectrum in VASP, 4 runs (101 atoms): 594 to 1,017 s each on 16 vCPUs (AMD EPYC).", "melt and quench on the learned potential PET-MAD-S 1.6 (99 atoms): 3,084 s on 4 vCPUs (Intel Xeon)."]}